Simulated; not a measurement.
{"formula": "SrCrO4", "space_group": "P2_1/c", "property": "a U for most anions' p and metals' d shells, and the gap", "method": {"name": "ACBN0, starting from the crystal as relaxed in r²SCAN", "program": "Octopus 16.4; Quantum ESPRESSO 7.5", "run_in": "PBEsol+U by ACBN0", "as_run": ["Octopus calculated a U, less its J, for each shell below, from its own orbitals and occupations by ACBN0, self-consistently in PBEsol, without spin or spin–orbit coupling and with no atom moved."], "by_quantity": ["band gap: PBEsol with ACBN0's U's"], "in_general": "ACBN0 gives most anions' p shells and most metals' filled or filling d shells a U, from their Hartree–Fock energy, self-consistently in PBEsol without spin–orbit coupling. Its orbitals aren't orthogonalised, which can change gaps by 1 eV. A magnet starts from its ground state's order, and its orbitals' states aren't searched. On 67 crystals, four magnetic, our tests missed measured gaps by 0.5 eV on average, and by up to 2.4. Octopus calculates the U's and the bands, and Quantum ESPRESSO checks the gap with the same U's. Our own scripts read the gaps from them."}, "notes": ["Octopus calculated a U, less its J, for each shell below, from its own orbitals and occupations by ACBN0, self-consistently in PBEsol, without spin or spin–orbit coupling and with no atom moved.", "The band edges were sought on the k-mesh, and at the ground state's own edges and nearest valleys."], "structure": {"cell": {"a": 6.734, "b": 7.392, "c": 8.595, "beta": 126.57}, "sites": [["Sr", "4e", 0.1709, 0.1578, 0.2731], ["Cr", "4e", 0.3119, 0.6652, 0.1971], ["O", "4e", 0.1199, 0.6618, 0.6197], ["O", "4e", 0.2003, 0.5046, 0.2568], ["O", "4e", 0.33, 0.6019, 0.0238], ["O", "4e", 0.4071, 0.2202, 0.1217]], "relaxed_in": "r²SCAN", "starting_structure": "a measured one from the Crystallography Open Database"}, "values": {"band_gap_by_ACBN0_in_eV": 3.23, "mean_U_of_the_most_electronegative_anion's_p_shell_by_ACBN0_in_eV": 7.6}, "notes_on_the_results": {"notes": ["Hubbard U: Cr 3d 1.36, O1 2p 7.51, O2 2p 7.55, O3 2p 7.61 and O4 2p 7.57 eV. No other shell gets one. A state counts towards a U by its share on that shell, so the U is smaller, often by half, where the shell's band mixes with another.", "Band gap: those U's give 3.23 eV (Quantum ESPRESSO, which checks it, gives 3.27 eV). It is indirect, and the least direct one is 3.27 eV. In plain PBEsol, on the same structure, the gap is 2.86 eV."]}, "run_times": {"this_calculation": ["Octopus, PBEsol ACBN0 self-consistent DFT+U ground state with a second run without U (24 atoms, 2×2×2 k-mesh, 40×42×44 real-space grid): 35 min on 16 vCPUs (AMD EPYC)."]}}